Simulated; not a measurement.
{"series": "Scattering at one chosen face of each conductor, with about 4 O atoms on each nm², laid at random and annealed", "what_changes": "the conductor, and with it the face", "about": "These values are gathered from the members' own records, and the series may have further members that aren't given here. A pair of members is compared in the methods that have both. The methods disagree on it if two put it in opposite orders, each by more than any stated margin, and it's otherwise too close to tell if one is within that margin. Signs are counted likewise. A percentage is null where the mean size is within the margin. Agreement between methods doesn't show that they're right.", "quantities": [{"quantity": "drift_lost", "methods_and_checks": ["Plane-wave PAW DFT in the DFT code gave the probabilities with which the face reflects each Bloch state at the Fermi level of a half-infinite crystal into each other one. Boltzmann's equation then gave what that costs a current along the face, with the crystal's own band velocities and one mean free path for all states. Nothing is fitted. Structures were relaxed in r²SCAN (with rVV10 under a sheet), in cells about 1 nm wide, but for steps and ordered layers. A learned potential first relaxed any defects and roughness, and annealed or melted any cover that was laid at random, which may have ordered. All methods share those structures. Faces and their endings were chosen by their geometry, and not by their energies. drift_lost is 0 for a face that keeps every electron's velocity along it, and 1 for a diffuse one, and it passes 1 where electrons are turned back. One minus it is the specularity that gives a thick film the same resistivity under Fuchs' boundary condition on this crystal's own Fermi surface. That isn't the one that the free-electron formula would fit, nor the share that keeps its wavevector. The added resistivity times the thickness is for one such face on a film that is much thicker than the mean free path, and doesn't depend on that path. Both are means over the current's directions in the face, unless one is named. A point defect's cross-section is the rise in drift_lost over the flat bare face's, times the area for each defect. The atoms are frozen. Left out are roughness on scales beyond the cell, any conduction by surface states or by a covering layer itself, collisions while an electron lingers at the face, and a thin film's own quantised bands. This method missed its lab check. The main method differed from 14 measured rises in resistivity of thin single-crystal films, of 6 elemental metals, by a factor of 1.8 on average (all too low), with a guessed roughness or cover and the other face diffuse. In the one magnet it was over fourfold too low. It differed from 12 measured effects of covering or roughening a face by a factor of 2.0 on average, and on differences between one metal's covers did hardly better than predicting none. Nearly all of those measurements are from one laboratory. No compound has a firm check. Earlier calculations of scattering at faces missed too. For adsorbates in eight small cells, a cutoff of 570 eV, a thicker slab and a denser self-consistent mesh each moved drift_lost by at most 1.5%, four times the summed k-points by at most 3% (but one bare face's by 7%), and a deeper and finer relaxation by at most 6%. Cells 1.5 times as wide moved it by at most 3% for four rough faces and by +13% for an oxidised one, and raised four lone adsorbates' cross-sections by 0 to 23%. A smearing of 0.2 eV can itself change a face's reflections. Quantum wave packets, in tight-binding models fitted to DFT, were run on wide unrelaxed films 4 to 10 nm thick, with a lifetime of 15 fs. Their rise over the bulk's resistivity was the following multiple of this model's for the same finite film: 1.07 to 1.4 for rough Cu(111) and Cu(100), 1.4 to 1.6 for rough Rh(111), 1.6 to 2.4 for rough Mo(100), 0.8 to 0.9 for flat Cu(111), 1.2 to 1.3 for flat Rh(111), and 1.6 to 1.9 for flat Mo(100). On flat Cu(100) they gave a rise of 2 to 4%, where this model gives under 0.5%."], "members": [{"member": "Cu(111)", "note": "Its two samples' drift_lost differs by 0.06.", "r²SCAN": 0.753, "PBEsol": 0.758, "LAK": 0.755}, {"member": "Al(111)", "note": "The two samples have the same energy within 5 meV, and are probably one ordered structure, so their mean isn't one over disorder.", "r²SCAN": 0.885, "PBEsol": 0.919, "LAK": 0.881}, {"member": "Co(0001)"}, {"member": "CoAl(110)"}, {"member": "CoSi2(111), ending in Si that lies 0.77 Å above the next layer, of Co", "note": "Its two samples' drift_lost differs by 0.09.", "r²SCAN": 0.791, "PBEsol": 0.803, "LAK": 0.78}, {"member": "CuAl2(110), ending in Al that lies 1.35 Å above the next layer, of Al (cut 1)", "r²SCAN": 0.863, "PBEsol": 0.854, "LAK": 0.859}, {"member": "Ir(111)", "r²SCAN": 0.917, "PBEsol": 0.917, "LAK": 0.927, "PBEsol+SOC": 0.898}, {"member": "IrAl(110)", "note": "Its own record has a doubt."}, {"member": "NiAl(110)", "note": "Its two samples' drift_lost differs by 0.08.", "r²SCAN": 0.837, "PBEsol": 0.822, "LAK": 0.84}, {"member": "NiSi(010)", "note": "Its two samples' drift_lost differs by 0.10.", "r²SCAN": 0.874, "PBEsol": 0.87, "LAK": 0.87}, {"member": "NiSi2(111), ending in Si that lies 0.78 Å above the next layer, of Ni", "r²SCAN": 0.722, "PBEsol": 0.722, "LAK": 0.737}, {"member": "Rh(111)", "r²SCAN": 0.894, "PBEsol": 0.895, "LAK": 0.908}, {"member": "RhAl(110)", "note": "Its own record has a doubt."}, {"member": "Ru(0001)", "note": "The two samples have the same energy within 5 meV, and are probably one ordered structure, so their mean isn't one over disorder.", "r²SCAN": 0.686, "PBEsol": 0.688, "LAK": 0.677}, {"member": "RuAl(110)", "note": "Its two samples' drift_lost differs by 0.06.", "r²SCAN": 0.746, "PBEsol": 0.755, "LAK": 0.754}, {"member": "TiSi2(001)", "note": "In this cell the flat bare face is reconstructed, with its outermost atoms 0.16 Å rms off the crystal's period. It may differ in another cell or when warm.", "r²SCAN": 0.748, "PBEsol": 0.747, "LAK": 0.751}, {"member": "W(110)", "r²SCAN": 0.563, "PBEsol": 0.592, "LAK": 0.548, "PBEsol+SOC": 0.613}]}, {"quantity": "one face's added resistivity times the film's thickness, in µΩ cm nm", "methods_and_checks": ["Plane-wave PAW DFT in the DFT code gave the probabilities with which the face reflects each Bloch state at the Fermi level of a half-infinite crystal into each other one. Boltzmann's equation then gave what that costs a current along the face, with the crystal's own band velocities and one mean free path for all states. Nothing is fitted. Structures were relaxed in r²SCAN (with rVV10 under a sheet), in cells about 1 nm wide, but for steps and ordered layers. A learned potential first relaxed any defects and roughness, and annealed or melted any cover that was laid at random, which may have ordered. All methods share those structures. Faces and their endings were chosen by their geometry, and not by their energies. drift_lost is 0 for a face that keeps every electron's velocity along it, and 1 for a diffuse one, and it passes 1 where electrons are turned back. One minus it is the specularity that gives a thick film the same resistivity under Fuchs' boundary condition on this crystal's own Fermi surface. That isn't the one that the free-electron formula would fit, nor the share that keeps its wavevector. The added resistivity times the thickness is for one such face on a film that is much thicker than the mean free path, and doesn't depend on that path. Both are means over the current's directions in the face, unless one is named. A point defect's cross-section is the rise in drift_lost over the flat bare face's, times the area for each defect. The atoms are frozen. Left out are roughness on scales beyond the cell, any conduction by surface states or by a covering layer itself, collisions while an electron lingers at the face, and a thin film's own quantised bands. This method missed its lab check. The main method differed from 14 measured rises in resistivity of thin single-crystal films, of 6 elemental metals, by a factor of 1.8 on average (all too low), with a guessed roughness or cover and the other face diffuse. In the one magnet it was over fourfold too low. It differed from 12 measured effects of covering or roughening a face by a factor of 2.0 on average, and on differences between one metal's covers did hardly better than predicting none. Nearly all of those measurements are from one laboratory. No compound has a firm check. Earlier calculations of scattering at faces missed too. For adsorbates in eight small cells, a cutoff of 570 eV, a thicker slab and a denser self-consistent mesh each moved drift_lost by at most 1.5%, four times the summed k-points by at most 3% (but one bare face's by 7%), and a deeper and finer relaxation by at most 6%. Cells 1.5 times as wide moved it by at most 3% for four rough faces and by +13% for an oxidised one, and raised four lone adsorbates' cross-sections by 0 to 23%. A smearing of 0.2 eV can itself change a face's reflections. Quantum wave packets, in tight-binding models fitted to DFT, were run on wide unrelaxed films 4 to 10 nm thick, with a lifetime of 15 fs. Their rise over the bulk's resistivity was the following multiple of this model's for the same finite film: 1.07 to 1.4 for rough Cu(111) and Cu(100), 1.4 to 1.6 for rough Rh(111), 1.6 to 2.4 for rough Mo(100), 0.8 to 0.9 for flat Cu(111), 1.2 to 1.3 for flat Rh(111), and 1.6 to 1.9 for flat Mo(100). On flat Cu(100) they gave a rise of 2 to 4%, where this model gives under 0.5%."], "members": [{"member": "Cu(111)", "note": "Its two samples' drift_lost differs by 0.06.", "r²SCAN": 8.78, "PBEsol": 8.76, "LAK": 8.86}, {"member": "Al(111)", "note": "The two samples have the same energy within 5 meV, and are probably one ordered structure, so their mean isn't one over disorder.", "r²SCAN": 8.38, "PBEsol": 8.21, "LAK": 8.52}, {"member": "Co(0001)"}, {"member": "CoAl(110)"}, {"member": "CoSi2(111), ending in Si that lies 0.77 Å above the next layer, of Co", "note": "Its two samples' drift_lost differs by 0.09.", "r²SCAN": 14.93, "PBEsol": 14.92, "LAK": 14.85}, {"member": "CuAl2(110), ending in Al that lies 1.35 Å above the next layer, of Al (cut 1)", "r²SCAN": 11.3, "PBEsol": 10.67, "LAK": 11.54}, {"member": "Ir(111)", "r²SCAN": 5.38, "PBEsol": 5.39, "LAK": 5.49, "PBEsol+SOC": 5.6}, {"member": "IrAl(110)", "note": "Its own record has a doubt."}, {"member": "NiAl(110)", "note": "Its two samples' drift_lost differs by 0.08.", "r²SCAN": 11.58, "PBEsol": 11.32, "LAK": 11.69}, {"member": "NiSi(010)", "note": "Its two samples' drift_lost differs by 0.10.", "r²SCAN": 18.94, "PBEsol": 18.91, "LAK": 18.92}, {"member": "NiSi2(111), ending in Si that lies 0.78 Å above the next layer, of Ni", "r²SCAN": 21.91, "PBEsol": 20.46, "LAK": 23.09}, {"member": "Rh(111)", "r²SCAN": 4.64, "PBEsol": 4.67, "LAK": 4.7}, {"member": "RhAl(110)", "note": "Its own record has a doubt."}, {"member": "Ru(0001)", "note": "The two samples have the same energy within 5 meV, and are probably one ordered structure, so their mean isn't one over disorder.", "r²SCAN": 4.9, "PBEsol": 4.95, "LAK": 4.85}, {"member": "RuAl(110)", "note": "Its two samples' drift_lost differs by 0.06.", "r²SCAN": 8.14, "PBEsol": 8.2, "LAK": 8.25}, {"member": "TiSi2(001)", "note": "In this cell the flat bare face is reconstructed, with its outermost atoms 0.16 Å rms off the crystal's period. It may differ in another cell or when warm.", "r²SCAN": 12.28, "PBEsol": 12.32, "LAK": 12.3}, {"member": "W(110)", "r²SCAN": 8.18, "PBEsol": 7.95, "LAK": 8.95, "PBEsol+SOC": 9.67}]}]}